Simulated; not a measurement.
{"formula": "CuGePS", "space_group": "R3m", "property": "point defect", "of": {"defect": "V on Cu's site"}, "method": {"name": "HSE06 supercell at one k-point, with the atoms held where r²SCAN left them after a search in PBEsol, and corrected for its size", "program": "VASP 6.6.1, with our DFT code for the band gap and the permittivities, and pydefect 0.10.1 for the correction", "known_error": "Twelve levels of V to Ni in five semiconductors, none an oxide or halide, lay 0.2 eV too near the valence band on average and up to 0.75; those tests had no host whose gap r²SCAN closes."}, "notes": ["Charges from +4 to 0 were calculated, in a supercell of 48 atoms whose images lie 9.9 Å apart. There, at one mean-value k-point, away from Γ, VASP relaxed 25 defect structures with PBEsol, and then, with r²SCAN, the best at each charge that the defect held. A relaxation stops, often at its first step in the second functional, once it is predicted to gain under 4 meV more in the first or 8 meV in the second, and that gain is counted. One that runs out of steps may have up to 50 meV left. The size correction (after Kumagai and Oba) uses a static permittivity of 11.7 to 13.2 by axis, from our DFT code's perturbation theory with r²SCAN. That functional gives this crystal next to no gap, so the permittivity is a rough one, from a coarse k-mesh that avoids the points of high symmetry.", "Where V has a partly filled d or f shell, its levels are less sure, since its structures and spins are r²SCAN's, and a hybrid too can misplace such a shell.", "Only the nearest neighbours are listed, so longer bonds may be left out.", "The remaining notes are on the crystal's structure and ground state.", "r²SCAN puts Cu's and Ag's filled d levels too high, so such a compound's gap is typically 0.6 to 1.1 eV too narrow, and can close."], "caution": "Some of these results are doubtful; see the notes after them.", "structure": {"cell": {"a": 3.747, "c": 18.463}, "sites": [["Cu", "3a", 0, 0, 0], ["Ge", "3a", 0, 0, 0.4928], ["P", "3a", 0, 0, 0.8798], ["S", "3a", 0, 0, 0.3731]], "relaxed_in": "r²SCAN", "starting_structure": "a calculated one, made by putting other elements into a structure from the Materials Project or the Crystallography Open Database and relaxing it with the learned potential PET-OMat"}, "values": {"host_band_gap_eV": 0.64, "stable_charges": [1, 0], "further_charges_may_be_stable": true, "transition_levels": [{"charges": "+1/0", "above_valence_band_eV": null, "below_conduction_band_eV": null}]}, "ground_state": {"method": "r²SCAN", "program": "our DFT code", "energy_above_hull_meV_per_atom": 0, "magnetic_order": "none"}, "notes_on_the_results": {"notes": ["VASP then ran HSE06 on three of the defect's structures and on the perfect cell, with the atoms held. Those are the states that were stable in r²SCAN or might become so, and the hybrid hasn't tested any other charge. The valence-band top is the perfect cell's highest level, moved by r²SCAN's step from its k-point to the true top, and the gap of 0.6 eV is HSE06's by our DFT code.", "As the Fermi level rises through the gap, the defect's charge goes from +1 to 0. (+1/0) isn't settled: at a charge of 0, a further electron may well be held like the one before it, but this method can't show by how much. It isn't known whether the defect can turn negative.", "Counting from the valence-band top, the study from r²SCAN's energies, in the same gap, has (+2/+1) at 0.25 eV; (+1/0) not settled.", "At a charge of +1, with three unpaired electrons and 87% of the atoms' spin on one V, it has 3 S at 2.28 to 2.32 Å and 1 P at 2.45 Å, where Cu had 1 P at 2.22 Å and 3 S at 2.28 Å.", "These further numbers aren't settled. By HSE06's own states, at +2, +1 and 0, (+1/0) lies 0.80 eV inside the conduction band."]}, "run_times": {"this_property": ["Our DFT code, r²SCAN single point, 2 runs (4 atoms): 5 s (108 k-points) and 19 s (2,916 k-points) on 4 vCPUs (AMD EPYC).", "Our DFT code, HSE06 single point with band energies, 2 runs (4 atoms, 196 k-points): 21 s (bands at 1 k-point) and 25 s (bands at 3 k-points) on 16 vCPUs (AMD EPYC).", "Our DFT code, HSE06 single point (4 atoms, 196 k-points): 13 s on 16 vCPUs (AMD EPYC).", "Our DFT code, r²SCAN single point with band energies (4 atoms, 256 k-points, bands at 4 k-points): 6 s on 4 vCPUs (AMD EPYC).", "Our DFT code, r²SCAN DFPT permittivity and Born charges with their ground state (4 atoms, 108 k-points): 81 s on 4 vCPUs (AMD EPYC).", "Our DFT code, r²SCAN DFPT Γ-point phonons with their ground state (4 atoms, 108 k-points): 3.5 min on 4 vCPUs (AMD EPYC).", "pydefect, finite-size charge corrections, 24 runs: 2 to 4 s each on 4 vCPUs, summing to 57 s.", "Its runs, timed or not, include those on the perfect crystal, and the semilocal search for the defect's structures."]}}